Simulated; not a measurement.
{"material": "amorphous Al₆₉Hf₃₁ oxynitride with 20% N", "family": "amorphous high-κ oxides", "design": {"base": "Al", "second": "Hf", "second_percent": 31, "third": null, "third_percent": 0, "fourth": null, "fourth_percent": 0, "nitrogen": 20}, "nominal_atomic_percent": {"Al": 27.55, "Hf": 12.38, "N": 12.01, "O": 48.06}, "method": "One cell of this glass, which learned potentials quenched from the melt and DFT then relaxed. One cell's values scatter about the glass's. Springs kept the hot anions from pairing. So fast a quench leaves more disorder than a real glass has, and the composition may really crystallise or unmix. VASP then calculated the cells in r²SCAN+rVV10 at one k-point, without spin. A cell counts as relaxed if no force is over 0.15 eV/Å. A learned potential proposes how the ions follow a strain or a field, and directions in which it slides are pinned. That can leave one cell's modulus a fifth too high. The moduli are Voigt's averages, an upper bound. Neighbours are counted within 1.32 times the cation's usual distance to its three nearest anions, and their means are over the cations. The mean bond length averages each kind of bond's median. The formation energy is from the elements' crystals and molecules, whose runs had their own cutoff and k-meshes, with no correction. The electrons' responses are plain r²SCAN's. The spectrum is of independent electrons on a finer mesh, with the empty bands raised by HSE06's shift. Tauc's line is fitted where α is 30,000 to 200,000 per cm, and no gap is given where it ends well below the cells' lowest transitions. The index is at 633 nm, from ε∞ in a finite field, with that spectrum's dispersion.", "check_against_measurements": {"summary": "Against measurements on dense films and bulk glasses of oxides and oxynitrides, this method's mean error, and its root-mean-square error in a change, were: density 1% low and 5% (45 cases); Young's modulus 18% low and 21% (29 cases); index 1% high and 3% (34 cases); dielectric constant κ 3% low and 37% (76 cases); Tauc gap 13% low and 23% (31 cases, and 1 with no value). Over amorphous materials of all sorts, they were 1% high and 2% for 50 bond lengths, and 1% high and 13% for 53 coordination numbers. No formation energy or thermal conductivity was compared.", "properties": {"density": {"bar": "met", "least_change_taken_as_resolved": "12%"}, "Young's modulus": {"bar": "missed, with an error in a change of 21% (23% among films), against a bar of 11% and 64% for predicting no change", "least_change_taken_as_resolved": "26%"}, "refractive index": {"bar": "missed, with an error in a change of 4.1% among films, against a bar of 3.5% and 19% for predicting no change", "least_change_taken_as_resolved": "7%"}, "dielectric constant κ": {"bar": "missed, with an error in a change of 37% (45% among films), against a bar of 15% and 90% for predicting no change", "least_change_taken_as_resolved": "57%"}, "Tauc gap": {"bar": "missed, with an error in a change of 23%, against a bar of 9% and 39% for predicting no change", "least_change_taken_as_resolved": "26%"}, "mean bond length": {"bar": "missed, with an error in a change of 2.7% among films, against a bar of 2% and 22% for predicting no change", "least_change_taken_as_resolved": "4%"}, "mean coordination number": {"bar": "missed, with an error in a change of 13% (15% among films), against a bar of 10% and 69% for predicting no change", "least_change_taken_as_resolved": "17%"}}}, "atoms_in_the_cell": {"Al": 28, "Hf": 12, "N": 12, "O": 48}, "density_g_per_cm3": 5.688, "youngs_modulus_gpa": 150.967, "mean_coordination": 4.975, "mean_bond_length_angstrom": 1.942, "formation_energy_ev_per_atom": -2.941, "static_dielectric_constant": 13.527, "refractive_index": 1.958, "tauc_gap_ev": 4.245, "bulk_modulus_gpa": 121.018, "shear_modulus_gpa": 58.42, "electronic_dielectric_constant": 3.719, "hse06_gap_between_levels_at_gamma_ev": 3.77, "failures": [], "structure_from_the_learned_potential": {"cubic_cell_side_angstrom": 10.398, "positions_angstrom": {"Al": [[10.29, 8.584, 2.006], [7.38, 6.261, 9.552], [0.589, 5.137, 6.993], [8.761, 6.264, 5.097], [3.588, 9.195, 2.236], [6.653, 7.861, 6.777], [2.884, 5.297, 9.047], [0.017, 1.472, 3.347], [9.073, 3.311, 5.554], [7.35, 0.726, 5.527], [7.69, 2.945, 1.919], [4.138, 8.825, 5.185], [1.478, 9.763, 4.17], [3.842, 5.957, 6.668], [4.73, 2.568, 5.958], [0.591, 2.769, 8.326], [5.366, 7.363, 1.306], [5.531, 10.333, 7.634], [0.801, 8.588, 9.299], [3.736, 8.328, 9.38], [8.751, 6.378, 1.869], [2.124, 1.081, 5.924], [8.223, 9.109, 8.558], [6.773, 4.828, 6.969], [9.75, 8.224, 6.441], [0.172, 5.554, 10.0], [2.925, 3.514, 3.852], [7.999, 1.395, 7.991]], "Hf": [[5.949, 5.342, 4.166], [2.996, 0.992, 9.057], [2.244, 6.485, 1.479], [4.758, 1.002, 3.192], [2.322, 3.05, 0.935], [5.143, 4.375, 1.371], [5.491, 3.219, 8.959], [6.186, 0.18, 0.413], [7.265, 8.736, 3.529], [9.903, 0.819, 0.124], [0.111, 4.37, 2.837], [1.643, 6.714, 4.525]], "N": [[1.383, 2.735, 2.85], [1.316, 1.758, 10.082], [3.382, 4.992, 0.425], [9.973, 8.99, 8.057], [3.7, 7.914, 0.806], [1.083, 4.615, 8.695], [8.043, 7.937, 5.515], [5.12, 9.203, 3.641], [0.254, 6.742, 2.294], [7.123, 7.673, 8.504], [4.002, 2.451, 10.086], [7.327, 10.247, 7.209]], "O": [[9.333, 2.842, 3.919], [9.424, 1.976, 8.833], [0.558, 8.349, 5.092], [0.887, 4.597, 0.925], [9.809, 6.424, 6.745], [3.206, 2.179, 5.057], [0.707, 0.874, 4.935], [8.714, 4.525, 1.938], [4.963, 6.14, 2.656], [9.199, 1.839, 1.637], [3.537, 6.89, 8.316], [6.581, 3.43, 0.431], [3.591, 7.141, 5.274], [8.221, 2.035, 6.331], [2.301, 5.174, 3.262], [2.352, 8.104, 3.095], [7.069, 4.779, 8.644], [4.382, 1.314, 7.376], [7.663, 6.404, 3.498], [4.366, 0.179, 1.305], [4.863, 9.786, 9.198], [8.586, 8.221, 2.068], [10.268, 5.403, 4.58], [0.228, 10.088, 2.857], [8.003, 0.01, 4.108], [4.025, 4.51, 7.897], [6.543, 1.524, 9.027], [8.146, 10.219, 9.977], [2.74, 9.835, 5.613], [1.291, 6.964, 9.988], [3.986, 2.972, 2.466], [4.401, 4.251, 4.966], [5.793, 6.166, 6.3], [2.084, 5.535, 6.189], [6.013, 3.279, 6.92], [0.262, 9.318, 0.423], [6.46, 3.856, 3.026], [6.539, 1.364, 2.025], [8.97, 6.221, 10.372], [6.36, 8.8, 1.323], [1.795, 1.686, 7.529], [5.184, 8.898, 6.596], [2.847, 0.174, 3.165], [7.877, 4.735, 5.59], [5.765, 1.42, 4.989], [2.359, 9.392, 9.029], [10.358, 3.522, 6.692], [6.268, 6.087, 0.531]]}}, "structure_relaxed_by_dft": {"cubic_cell_side_angstrom": 10.382, "positions_angstrom": {"Al": [[10.291, 8.559, 2.004], [7.383, 6.247, 9.543], [0.583, 5.128, 6.975], [8.748, 6.253, 5.089], [3.604, 9.173, 2.242], [6.64, 7.857, 6.767], [2.885, 5.286, 9.025], [10.38, 1.468, 3.345], [9.047, 3.309, 5.548], [7.339, 0.724, 5.519], [7.672, 2.944, 1.931], [4.131, 8.807, 5.189], [1.473, 9.751, 4.153], [3.832, 5.925, 6.636], [4.717, 2.571, 5.948], [0.588, 2.759, 8.318], [5.377, 7.355, 1.313], [5.536, 10.339, 7.633], [0.803, 8.559, 9.279], [3.739, 8.309, 9.351], [8.722, 6.369, 1.857], [2.114, 1.081, 5.914], [8.208, 9.092, 8.562], [6.759, 4.824, 6.963], [9.73, 8.226, 6.422], [0.185, 5.534, 9.981], [2.904, 3.512, 3.849], [8.0, 1.383, 7.985]], "Hf": [[5.927, 5.361, 4.178], [2.998, 0.973, 9.032], [2.261, 6.469, 1.473], [4.733, 1.027, 3.187], [2.331, 3.036, 0.934], [5.149, 4.375, 1.384], [5.481, 3.212, 8.946], [6.159, 0.2, 0.403], [7.263, 8.728, 3.506], [9.897, 0.807, 0.142], [0.102, 4.363, 2.826], [1.624, 6.702, 4.505]], "N": [[1.377, 2.729, 2.85], [1.317, 1.755, 10.066], [3.406, 4.982, 0.411], [9.951, 8.979, 8.047], [3.713, 7.904, 0.797], [1.091, 4.598, 8.68], [8.024, 7.926, 5.498], [5.111, 9.174, 3.638], [0.261, 6.722, 2.322], [7.103, 7.661, 8.5], [4.005, 2.416, 10.075], [7.331, 10.216, 7.197]], "O": [[9.306, 2.845, 3.91], [9.415, 1.969, 8.835], [0.552, 8.351, 5.072], [0.906, 4.596, 0.927], [9.798, 6.427, 6.727], [3.2, 2.173, 5.04], [0.696, 0.874, 4.928], [8.693, 4.519, 1.923], [4.936, 6.136, 2.652], [9.168, 1.836, 1.642], [3.531, 6.873, 8.288], [6.574, 3.417, 0.43], [3.58, 7.125, 5.255], [8.204, 2.031, 6.328], [2.302, 5.162, 3.254], [2.349, 8.091, 3.076], [7.058, 4.771, 8.638], [4.364, 1.318, 7.356], [7.643, 6.398, 3.482], [4.351, 0.181, 1.31], [4.85, 9.78, 9.188], [8.585, 8.209, 2.053], [10.248, 5.384, 4.581], [0.223, 10.082, 2.837], [8.003, 0.018, 4.099], [4.015, 4.49, 7.873], [6.514, 1.5, 8.989], [8.129, 10.22, 9.966], [2.733, 9.822, 5.595], [1.303, 6.943, 9.975], [3.985, 2.973, 2.476], [4.377, 4.259, 4.973], [5.78, 6.162, 6.293], [2.074, 5.518, 6.163], [6.002, 3.275, 6.908], [0.269, 9.286, 0.418], [6.45, 3.865, 3.042], [6.508, 1.374, 2.031], [8.977, 6.203, 10.349], [6.355, 8.804, 1.333], [1.784, 1.686, 7.512], [5.177, 8.9, 6.596], [2.835, 0.173, 3.151], [7.86, 4.73, 5.582], [5.752, 1.417, 4.979], [2.355, 9.362, 9.012], [10.326, 3.517, 6.69], [6.308, 6.08, 0.568]]}}, "run_times": ["melt and quench on the learned potential PET-MAD-S 1.6 (with VASP's single points, to correct its pressure), 6 runs (98 to 103 atoms): 4,759 to 5,747 s each on 4 vCPUs (AMD EPYC).", "r²SCAN+rVV10 relaxation in VASP, 6 runs (98 to 103 atoms): 268 to 468 s each on 16 vCPUs (AMD EPYC, Intel Xeon).", "r²SCAN response to a field in VASP, 4 runs (98 to 103 atoms): 546 to 1,296 s each on 16 vCPUs (AMD EPYC, Intel Xeon).", "r²SCAN+rVV10 force constants in VASP, 4 runs (98 to 103 atoms): 387 to 667 s each on 16 vCPUs (AMD EPYC, Intel Xeon).", "r²SCAN+rVV10 elastic constants in VASP, 6 runs (98 to 103 atoms): 617 to 2,354 s each on 16 vCPUs (AMD EPYC, Intel Xeon).", "HSE06 levels in VASP, 4 runs (98 to 103 atoms): 133 to 279 s each on 16 vCPUs (AMD EPYC, Intel Xeon).", "r²SCAN optical spectrum in VASP, 4 runs (98 to 103 atoms): 444 to 706 s each on 16 vCPUs (AMD EPYC, Intel Xeon)."]}